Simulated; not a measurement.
{"material": "HfO2 with Sc on 6.25% of the cation sites and H on 3.12% of the anion sites, stress-free", "wanted": "its permittivity, stiffness and piezoelectric constants", "series": ["HfO2 with 2 Sc on cation sites and 2 X on anion sites, in a cell of 32 formula units, stress-free: the element X changes", "Fluorite oxides with 2 Sc on cation sites and 2 H on anion sites, in a cell of 32 formula units, stress-free: the host changes", "HfO2 with 2 X on cation sites and 2 H on anion sites, in a cell of 32 formula units, stress-free: the element X changes", "HfO2 with n Sc on cation sites and n H on anion sites, in a cell of 32 formula units, stress-free: the number n changes"], "method": "Plane-wave PAW DFT in our DFT code, at 0 K, in a neutral periodic cell of 32 formula units, Hf30Sc2O62H2, with a smooth cutoff centred at 570 eV (510 in HSE06). Structures were searched with the learned potential PET-MAD, and relaxed on the forces of r²SCAN+rVV10. The cations are in one fixed quasi-random arrangement. Vacancies and guest anions are on the lowest sites that a search of each stress-free phase found. The search for the tetragonal phase leans against forms in which Hf and Zr lose their eighth bond, so such a form can lie lower. The cell's edges are relaxed and its angles held, but for the monoclinic one. Values in r²SCAN, PBEsol, LDA and HSE06 are each relaxed again in that functional, on its own lattice. Gaps are between the last filled and the first empty level on four k-points that include Γ, after a search for lower electronic states. Optical permittivities and Born charges are by perturbation theory, on k-points that our DFT code refines. The ions' harmonic response, the stiffness and the Berry phases are by finite differences on the k-point (¼, ¼, ¼), and in HSE06 on those four points.", "definitions": "Permittivities are relative and at fixed strain, stiffnesses are at fixed field, and piezoelectric constants are the proper ones. All are those of one domain, with no part from moving walls, hopping defects or a change of phase. Axes 1, 2 and 3 are x, y and z, which lie along or near each cell's a, b and c. In the polar phase a is the long axis, and c points along the polarisation as counted from the fluorite structure. The tetragonal phase has a cell like the fluorite's, and its fourfold axis is that of its largest shift, which is usually a. d33f is along c, with the plane across it clamped. A mean is a third of the trace. The effective polar frequency is that at which one vibration with all the Born charges' strength would give the ions' part of the permittivity. The shifts are means along axis 3, for a field or a strain along it, and linearity is tested only there. Coordinations are Hoppe's effective ones.", "known_errors": ["Mean errors of r²SCAN+rVV10 against measurements at room temperature, with marks that were set beforehand: monoclinic and polar fluorites' static permittivity, 17% on 4 values (mark 25%); bulk yttria-stabilised zirconia's static permittivity, 21% on 4 values (mark 20%) and 44% on 1 change with doping, which misses; doped tetragonal and cubic films' static permittivity, 41% on 6 values (mark 25%), which misses; yttria-stabilised zirconia's optical permittivity, 9% on 1 value (mark 10%).", "For HfO2 and its alloys alone, the sizes were off by these amounts: static permittivity −31 to +145% (8 values).", "For ZrO2 and its alloys alone, the sizes were off by these amounts: static permittivity −11 to +27% (6 values); optical permittivity +9% (1 value).", "Laboratories differ by up to about half on these permittivities. Stiffnesses, piezoelectric constants, strained films and uncompensated vacancies weren't checked against measurements.", "Against denser k-meshes, in one or two doped cells, the semilocal permittivities, stiffnesses and e33 moved by 0.2% at most, and the shears' e by under 2%, but the one k-point splits tetragonal HfO2's two equal principal values by up to 6%.", "In 16 polar cells VASP, along our DFT code's patterns of shifts, differed on average by 2.9% in the ions' part of ε33, 3.7% in e33 and 0.6% in C33.", "In 3 doped hafnias, the standard deviation between two or three quasi-random arrangements was 0 to 2% in the monoclinic phase's mean static permittivity, 1 to 5% in the polar one's, 18 to 39% in the tetragonal one's and 7 to 43% in e33.", "In 5 doped zirconias, the standard deviation between two or three quasi-random arrangements was 0 to 1% in the monoclinic phase's mean static permittivity, 1 to 10% in the polar one's, 2 to 7% in the tetragonal one's and 3 to 32% in e33."], "doubts": ["Some of these results are doubtful; see the notes after them."], "phases": {"polar orthorhombic (Pca2₁)": {"mean_static_permittivity": {"r²SCAN+rVV10": 20.6, "r²SCAN": 21.2, "PBEsol": 21.9, "LDA": 20.7, "HSE06": 20.4}, "static_permittivity_11_22_33": {"r²SCAN+rVV10": [18.4, 21.8, 21.6], "r²SCAN": [18.9, 22.6, 22.2], "PBEsol": [19.5, 23.6, 22.5], "LDA": [18.6, 22.4, 21.2], "HSE06": [18.1, 21.6, 21.6]}, "mean_optical_permittivity": {"r²SCAN+rVV10": 4.74, "r²SCAN": 4.72, "PBEsol": 5.15, "LDA": 5.18, "HSE06": 4.42}, "e33_C_per_m2": {"r²SCAN+rVV10": -1.25, "r²SCAN": -1.14, "PBEsol": -1.21, "LDA": -1.34, "HSE06": -1.16}, "e31_C_per_m2": {"r²SCAN+rVV10": -1.47, "r²SCAN": -1.71, "PBEsol": -1.44, "LDA": -1.18, "HSE06": -1.74}, "e32_C_per_m2": {"r²SCAN+rVV10": -1.41, "r²SCAN": -1.41, "PBEsol": -1.36, "LDA": -1.32, "HSE06": -1.36}, "e15_C_per_m2": {"r²SCAN+rVV10": -0.23, "r²SCAN": -0.28, "PBEsol": -0.22, "LDA": -0.16, "HSE06": -0.3}, "e24_C_per_m2": {"r²SCAN+rVV10": 0.55, "r²SCAN": 0.54, "PBEsol": 0.59, "LDA": 0.62, "HSE06": 0.46}, "d33_pm_per_V": {"r²SCAN+rVV10": -1.8, "r²SCAN": -1.3, "PBEsol": -1.7, "LDA": -2.3, "HSE06": -1.4}, "d31_pm_per_V": {"r²SCAN+rVV10": -2.4, "r²SCAN": -3.5, "PBEsol": -2.5, "LDA": -1.3, "HSE06": -3.7}, "d32_pm_per_V": {"r²SCAN+rVV10": -2.0, "r²SCAN": -1.9, "PBEsol": -2.0, "LDA": -1.9, "HSE06": -1.6}, "d15_pm_per_V": {"r²SCAN+rVV10": -2.4, "r²SCAN": -3.2, "PBEsol": -2.5, "LDA": -1.6, "HSE06": -3.4}, "d24_pm_per_V": {"r²SCAN+rVV10": 5.9, "r²SCAN": 5.9, "PBEsol": 6.9, "LDA": 6.8, "HSE06": 4.8}, "d33f_pm_per_V": {"r²SCAN+rVV10": -3.11, "r²SCAN": -2.81, "PBEsol": -3.15, "LDA": -3.37, "HSE06": -2.83}, "C11_C22_C33_GPa": {"r²SCAN+rVV10": [400, 404, 402], "r²SCAN": [380, 403, 403], "PBEsol": [382, 386, 384], "LDA": [418, 405, 398], "HSE06": [373, 409, 408]}, "C23_C13_C12_GPa": {"r²SCAN+rVV10": [132, 117, 152], "r²SCAN": [130, 109, 143], "PBEsol": [128, 116, 148], "LDA": [138, 132, 166], "HSE06": [130, 105, 140]}, "C44_C55_C66_GPa": {"r²SCAN+rVV10": [93, 95, 134], "r²SCAN": [92, 90, 129], "PBEsol": [86, 89, 126], "LDA": [91, 98, 136], "HSE06": [94, 89, 128]}, "Hill_bulk_and_shear_moduli_GPa": {"r²SCAN+rVV10": [223, 116], "r²SCAN": [216, 114], "PBEsol": [215, 109], "LDA": [232, 115], "HSE06": [215, 114]}, "gap_eV": {"r²SCAN+rVV10": 4.78, "r²SCAN": 4.79, "PBEsol": 4.23, "LDA": 4.22, "HSE06": 5.92}, "lattice_constants_A": {"r²SCAN+rVV10": [5.222, 5.016, 5.047], "r²SCAN": [5.237, 5.027, 5.063], "PBEsol": [5.218, 5.015, 5.045], "LDA": [5.172, 4.974, 5.0], "HSE06": [5.235, 5.031, 5.064]}, "what_explains_them_in_r²SCAN+rVV10": {"volume_per_cation_site_A3": 33.05, "density_g_per_cm3": 10.109, "by_element": {"Sc": {"coordination": 6.9, "bond_A": 2.151, "bader_charge_e": 2.11, "mean_born_charge_e": 3.88, "shift_against_O_pm_per_MV_per_cm": 0.8, "shift_against_O_pm_per_percent_of_strain": -1.34}, "Hf": {"coordination": 6.8, "bond_A": 2.129, "bader_charge_e": 2.73, "mean_born_charge_e": 5.18, "shift_against_O_pm_per_MV_per_cm": 0.67, "shift_against_O_pm_per_percent_of_strain": -0.92}, "O": {"coordination": 3.4, "bond_A": 2.128, "bader_charge_e": -1.37, "mean_born_charge_e": -2.6}, "H": {"coordination": 3.0, "bond_A": 2.174, "bader_charge_e": -0.66, "mean_born_charge_e": -0.97, "shift_against_O_pm_per_MV_per_cm": -0.56, "shift_against_O_pm_per_percent_of_strain": 0.53}}, "largest_shear_stress_that_the_held_shape_leaves_GPa": 0.2, "anions'_mean_polar_shift_A": 0.281, "vacancies'_and_guest_anions'_sites": [{"what": "H", "bonded_sites": ["Hf", "Hf", "Sc"], "nearest_dopant_A": 2.0}, {"what": "H", "bonded_sites": ["Hf", "Hf", "Sc"], "nearest_dopant_A": 2.0}], "effective_polar_frequency_per_cm": 322, "ions'_part_of_the_permittivity_33": {"linear": 16.9, "between fields of ±1 MV/cm": 16.9}, "with_the_ions_clamped": {"e33_C_per_m2": 0.6, "C33_GPa": 445}, "ions'_part_of_e33_C_per_m2": {"linear": -1.85, "between strains of ±0.5%": -1.85}}}, "tetragonal (P4₂/nmc)": {"mean_static_permittivity": {"r²SCAN+rVV10": 59.0, "r²SCAN": 60.6, "PBEsol": 64.4, "LDA": 51.9, "HSE06": 53.6}, "static_permittivity's_principal_values": {"r²SCAN+rVV10": [18.0, 74.8, 84.3], "r²SCAN": [18.0, 63.8, 100.1], "PBEsol": [19.4, 83.6, 90.2], "LDA": [18.8, 66.9, 70.0], "HSE06": [18.2, 60.8, 81.7]}, "mean_optical_permittivity": {"r²SCAN+rVV10": 4.77, "r²SCAN": 4.73, "PBEsol": 5.19, "LDA": 5.25, "HSE06": 4.45}, "gap_eV": {"r²SCAN+rVV10": 4.95, "r²SCAN": 4.99, "PBEsol": 4.28, "LDA": 4.12, "HSE06": 6.0}, "lattice_constants_A": {"r²SCAN+rVV10": [5.169, 5.045, 5.047], "r²SCAN": [5.193, 5.058, 5.062], "PBEsol": [5.159, 5.043, 5.044], "LDA": [5.09, 4.999, 4.999], "HSE06": [5.184, 5.058, 5.061]}, "share_of_Hf_and_Zr_with_eight_bonds_of_those_that_vacancies_allow": {"r²SCAN+rVV10": 1.0, "r²SCAN": 0.8, "PBEsol": 1.0, "LDA": 1.0, "HSE06": 0.87}, "no_value": {"r²SCAN+rVV10": "It's unstable against some strain, so nothing that rests on its stiffness is given."}, "what_explains_them_in_r²SCAN+rVV10": {"volume_per_cation_site_A3": 32.9, "density_g_per_cm3": 10.155, "by_element": {"Sc": {"coordination": 6.2, "bond_A": 2.11, "bader_charge_e": 2.1, "mean_born_charge_e": 3.87, "shift_against_O_pm_per_MV_per_cm": 2.75}, "Hf": {"coordination": 6.6, "bond_A": 2.133, "bader_charge_e": 2.73, "mean_born_charge_e": 5.24, "shift_against_O_pm_per_MV_per_cm": 3.17}, "O": {"coordination": 3.3, "bond_A": 2.134, "bader_charge_e": -1.37, "mean_born_charge_e": -2.63}, "H": {"coordination": 2.1, "bond_A": 2.041, "bader_charge_e": -0.63, "mean_born_charge_e": -0.95, "shift_against_O_pm_per_MV_per_cm": -2.01}}, "largest_shear_stress_that_the_held_shape_leaves_GPa": 0.2, "anions'_mean_tetragonal_shift_along_a_b_c_A": [0.27, 0.0, 0.0], "vacancies'_and_guest_anions'_sites": [{"what": "H", "bonded_sites": ["Hf", "Hf", "Hf", "Sc"], "nearest_dopant_A": 2.1}, {"what": "H", "bonded_sites": ["Hf", "Hf", "Hf", "Sc"], "nearest_dopant_A": 2.1}], "effective_polar_frequency_per_cm": 175, "ions'_part_of_the_permittivity_33": {"linear": 70.7, "between fields of ±1 MV/cm": 76.3}}}, "monoclinic (P2₁/c)": {"mean_static_permittivity": {"r²SCAN+rVV10": 16.9, "r²SCAN": 17.2, "PBEsol": 17.8, "LDA": 17.0, "HSE06": 16.6}, "static_permittivity's_principal_values": {"r²SCAN+rVV10": [14.1, 17.6, 18.9], "r²SCAN": [14.5, 17.9, 19.3], "PBEsol": [14.9, 18.5, 20.0], "LDA": [14.2, 17.7, 19.2], "HSE06": [14.2, 17.1, 18.4]}, "mean_optical_permittivity": {"r²SCAN+rVV10": 4.58, "r²SCAN": 4.55, "PBEsol": 4.95, "LDA": 4.98, "HSE06": 4.27}, "Hill_bulk_and_shear_moduli_GPa": {"r²SCAN+rVV10": [202, 101]}, "gap_eV": {"r²SCAN+rVV10": 4.65, "r²SCAN": 4.66, "PBEsol": 4.07, "LDA": 4.03, "HSE06": 5.83}, "lattice_constants_A": {"r²SCAN+rVV10": [5.266, 5.096, 5.168], "r²SCAN": [5.292, 5.117, 5.168], "PBEsol": [5.27, 5.1, 5.163], "LDA": [5.219, 5.054, 5.126], "HSE06": [5.296, 5.128, 5.164]}, "what_explains_them_in_r²SCAN+rVV10": {"angles_deg": [90.0, 90.0, 99.5], "volume_per_cation_site_A3": 34.2, "density_g_per_cm3": 9.77, "by_element": {"Sc": {"coordination": 6.8, "bond_A": 2.143, "bader_charge_e": 2.11, "mean_born_charge_e": 3.87, "shift_against_O_pm_per_MV_per_cm": 0.57}, "Hf": {"coordination": 6.7, "bond_A": 2.123, "bader_charge_e": 2.72, "mean_born_charge_e": 5.1, "shift_against_O_pm_per_MV_per_cm": 0.48}, "O": {"coordination": 3.5, "bond_A": 2.125, "bader_charge_e": -1.36, "mean_born_charge_e": -2.56}, "H": {"coordination": 2.9, "bond_A": 2.125, "bader_charge_e": -0.63, "mean_born_charge_e": -0.9, "shift_against_O_pm_per_MV_per_cm": -0.04}}, "vacancies'_and_guest_anions'_sites": [{"what": "H", "bonded_sites": ["Hf", "Hf", "Sc"], "nearest_dopant_A": 2.0}, {"what": "H", "bonded_sites": ["Hf", "Hf", "Sc"], "nearest_dopant_A": 2.0}], "effective_polar_frequency_per_cm": 358, "ions'_part_of_the_permittivity_33": {"linear": 12.9, "between fields of ±1 MV/cm": 12.9}}}}, "changes": {"from": "HfO2, stress-free", "the polar phase's mean static permittivity": {"r²SCAN+rVV10": -0.3, "r²SCAN": -0.4, "PBEsol": -0.4, "LDA": -0.4, "HSE06": -0.4, "methods_agree_on_the_sign": "yes"}, "the polar phase's e33, in C/m²": {"r²SCAN+rVV10": 0.15, "r²SCAN": 0.13, "PBEsol": 0.13, "LDA": 0.13, "HSE06": 0.14, "methods_agree_on_the_sign": "yes"}, "the polar phase's d33 with its plane clamped, in pm/V": {"r²SCAN+rVV10": 0.31, "r²SCAN": 0.29, "PBEsol": 0.27, "LDA": 0.27, "HSE06": 0.28, "methods_agree_on_the_sign": "yes"}, "the tetragonal phase's mean static permittivity": {"r²SCAN+rVV10": -20.6, "r²SCAN": -61.5, "PBEsol": -21.0, "LDA": -4.3, "HSE06": -27.7, "methods_agree_on_the_sign": "yes"}, "the monoclinic phase's mean static permittivity": {"r²SCAN+rVV10": -0.4, "r²SCAN": -0.4, "PBEsol": -0.4, "LDA": -0.5, "HSE06": -0.4, "methods_agree_on_the_sign": "yes"}}, "r²SCAN+rVV10_structure_of_the_polar_phase": {"cell_A": [[10.444, 0.0, 0.0], [0.0, 10.031, 0.0], [0.0, 0.0, 10.095]], "fractional_positions": {"Sc": "0.9791 0.9838 0.9946; 0.7702 0.4830 0.7459", "Hf": "0.9840 0.9910 0.5012; 0.0152 0.7573 0.7512; 0.0162 0.7599 0.2496; 0.9813 0.4912 0.9969; 0.9819 0.4926 0.5021; 0.0148 0.2577 0.7507; 0.0148 0.2630 0.2556; 0.7677 0.9908 0.7496; 0.7691 0.9932 0.2493; 0.7357 0.7621 0.0063; 0.7346 0.7583 0.4995; 0.7667 0.4919 0.2503; 0.7354 0.2581 0.9997; 0.7332 0.2590 0.5013; 0.4830 0.9912 0.9989; 0.4836 0.9918 0.4994; 0.5112 0.7611 0.7472; 0.5157 0.7599 0.2504; 0.4872 0.4916 0.0004; 0.4852 0.4899 0.5015; 0.5183 0.2596 0.7505; 0.5173 0.2583 0.2504; 0.2630 0.9911 0.7516; 0.2646 0.9906 0.2502; 0.2313 0.7596 0.0009; 0.2330 0.7582 0.4998; 0.2665 0.4914 0.7495; 0.2671 0.4917 0.2491; 0.2390 0.2620 0.9981; 0.2340 0.2589 0.5000", "O": "0.8635 0.8512 0.8741; 0.8829 0.8535 0.6249; 0.8681 0.8560 0.3753; 0.8788 0.8498 0.1262; 0.9290 0.5905 0.8209; 0.8164 0.5898 0.5664; 0.9345 0.5890 0.3182; 0.8132 0.5870 0.0669; 0.8709 0.3486 0.8760; 0.8824 0.3529 0.6244; 0.8678 0.3544 0.3754; 0.8857 0.3546 0.1254; 0.9340 0.0865 0.8140; 0.8151 0.0877 0.5675; 0.9364 0.0899 0.3189; 0.8218 0.0920 0.0714; 0.6159 0.8862 0.8755; 0.6326 0.8936 0.6260; 0.6168 0.8951 0.3752; 0.6323 0.8980 0.1254; 0.5678 0.6595 0.5725; 0.6841 0.6618 0.3171; 0.5669 0.6623 0.0671; 0.6179 0.3943 0.8761; 0.6312 0.3927 0.6244; 0.6181 0.3958 0.3749; 0.6345 0.3942 0.1257; 0.6824 0.1571 0.8212; 0.5661 0.1593 0.5697; 0.6842 0.1610 0.3192; 0.5653 0.1598 0.0691; 0.3651 0.8546 0.8744; 0.3820 0.8552 0.6251; 0.3670 0.8543 0.3749; 0.3826 0.8559 0.1244; 0.4397 0.5890 0.8180; 0.3177 0.5899 0.5700; 0.4348 0.5893 0.3189; 0.3161 0.5883 0.0679; 0.3680 0.3558 0.8750; 0.3825 0.3537 0.6252; 0.3675 0.3552 0.3747; 0.3853 0.3552 0.1244; 0.4328 0.0890 0.8191; 0.3147 0.0888 0.5689; 0.4333 0.0893 0.3190; 0.3113 0.0895 0.0681; 0.1166 0.8915 0.8743; 0.1325 0.8950 0.6247; 0.1175 0.8954 0.3757; 0.1318 0.8950 0.1261; 0.1840 0.6586 0.8194; 0.0671 0.6603 0.5699; 0.1845 0.6607 0.3188; 0.0662 0.6579 0.0704; 0.1183 0.3949 0.8758; 0.1333 0.3951 0.6260; 0.1172 0.3969 0.3761; 0.1339 0.3861 0.1253; 0.1816 0.1594 0.8246; 0.0663 0.1614 0.5677; 0.1832 0.1622 0.3156", "H": "0.6823 0.6617 0.8228; 0.0674 0.1621 0.0729"}}, "notes_on_the_results": {"doubts": ["In r²SCAN+rVV10 the tetragonal cell would deform if it were wholly free, so its permittivity is only that of a held cell. The other methods weren't tested for that."]}, "run_times": ["one phase's search with PET-MAD, and its r²SCAN+rVV10 relaxations in our DFT code, 6 runs (96 atoms): 477 to 7,757 s each on 8 vCPUs (AMD EPYC, Intel Xeon).", "r²SCAN+rVV10 relaxations and responses to fields and strains, for 3 phases, in our DFT code (96 atoms): 5,496 s on 16 vCPUs (AMD EPYC 9755).", "the phases relaxed again in r²SCAN, in our DFT code, with steps from PET-MAD (96 atoms): 198 s on 8 vCPUs (AMD EPYC 9755).", "r²SCAN relaxations and responses to fields and strains, for 3 phases, in our DFT code (96 atoms): 3,051 s on 16 vCPUs (AMD EPYC 9755).", "the phases relaxed again in PBEsol, in our DFT code, with steps from PET-MAD (96 atoms): 147 s on 8 vCPUs (AMD EPYC 9755).", "PBEsol relaxations and responses to fields and strains, for 3 phases, in our DFT code (96 atoms): 2,050 s on 16 vCPUs (AMD EPYC 9755).", "the phases relaxed again in LDA, in our DFT code, with steps from PET-MAD (96 atoms): 208 s on 8 vCPUs (Intel Xeon).", "LDA relaxations and responses to fields and strains, for 3 phases, in our DFT code (96 atoms): 1,615 s on 16 vCPUs (Intel Xeon 6975P-C).", "HSE06 relaxations and responses to fields and strains, for 3 phases, in our DFT code (96 atoms): 497 s on one H100."]}